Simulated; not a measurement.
{"formula": "NiRh2Ir2", "space_group": "Immm", "property": "Bader charges", "method": {"name": "r²SCAN, with Bader's analysis of the density", "program": "our DFT code", "known_error": "In our tests on over 100 crystals, our DFT code's and VASP's mean charges of an element differed by 0.01 e in the median, and by about 0.3 e at most, in perchlorates, where our DFT code's match a calculation with all the electrons."}, "notes": ["A Bader charge is not an oxidation state: in a salt it's usually smaller, and in an alloy it also counts how the atoms share the space.", "Our own script averages the atoms' charges, and gives any maximum of the density on a bond between two like atoms of a non-metal or metalloid to those atoms.", "Electrons between the atoms, as in an electride, count as an atom's unless the density has a maximum there.", "The values leave out spin–orbit coupling."], "caution": "The crystal's structure or ground state is in some doubt; see the notes after the results.", "structure": {"cell": {"a": 2.683, "b": 3.737, "c": 13.295}, "sites": [["Ni", "2a", 0, 0, 0], ["Rh", "4i", 0, 0, 0.1972], ["Ir", "4i", 0, 0, 0.4038]], "relaxed_in": "r²SCAN", "starting_structure": "a calculated one from the Alexandria database"}, "values": {"mean_charges_e": {"Ni": 0.3, "Rh": 0.04, "Ir": -0.19}, "mean_basin_volumes_Å3": {"Ni": 9.7, "Rh": 13.3, "Ir": 15.2}}, "ground_state": {"method": "r²SCAN", "program": "our DFT code", "energy_above_hull_meV_per_atom": 32, "magnetic_order": "ferromagnetic", "kind_of_order_is_decided_in_this_method": false}, "notes_on_the_results": {"notes": ["The remaining notes are on the crystal's structure and ground state.", "The magnetic order is undecided, since the lowest states are too close to rank with confidence. DFT often gives a metal weak moments that the real one lacks, so this one's may not be real."]}, "run_times": {"this_property": ["Our DFT code, r²SCAN single point with Bader charges (5 atoms, 1,600 k-points, spin-polarised): 2.3 min on 4 vCPUs (AMD EPYC)."]}}